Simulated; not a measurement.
{"step": "Al(C2H5)3* → Al(C2H5)2* + C2H5*", "covered_by": "I*, 7 in the cell, or 5.0 a nm²", "face": "Al₃Ta(110)", "about": "Part of a network of reactions for the thermal atomic layer deposition of Al3Ta on itself. The slab was cut from the crystal at rev-vdW-DF2's lattice (a = 3.846, c = 8.550 Å), and is 8.1 Å thick, with its lowest 57% of atoms held and Al outermost. In rev-vdW-DF2 it had the lowest surface energy of 23 endings of 9 low-index faces that aren't polar, each in its smallest cell, at chemical potentials midway between those of the film's equilibria with its two neighbouring solids. In rev-vdW-DF2's tests of this slab with Cl, CO and an adatom, a finer k-mesh than the energies' moved an energy of adsorption by up to 0.01 eV (0.7%), a wider cell (where the site was the same) by 0.01 eV (0.6%), and more held layers by 0.04 eV (2.3%), where the percentages are of those energies' mean size.", "method": "Plane-wave PAW DFT in our DFT code. rev-vdW-DF2 made the structures and vibrations, from starts that learned potentials proposed, and r²SCAN+rVV10, optB88-vdW and RPBE are single points on those structures. optB88-vdW is close kin to rev-vdW-DF2, so their agreement shows little. RPBE has no dispersion, so it binds large fragments too weakly, to the slab and to each other. A star marks what is adsorbed. Energies are electronic, with no zero-point energy unless they say so. PET-MAD ran with D3 dispersion. The slab is Al66Ta18, with its lowest 48 atoms held, in a cell of 1.40 nm² by 27.5 Å, with a dipole correction. Its k-mesh is 2×2 shifted for structures and 3×3 for energies, which are extrapolated from a Gaussian smearing of 0.2 eV. Each energy had a search for lower electronic states. rev-vdW-DF2's also tested for a magnet, and the other methods have spin only where it found one. In a bond or a structure the slab's atoms are marked (s) and the layer's (l), and z is from the slab's highest atom under the layer alone. Atoms count as bonded within 1.22 times the sum of their covalent radii plus 0.1 Å, and hollows of different stacking aren't told apart. Wavenumbers are with the slab held still, so by the reduced mass the stretch of a bond to one of its atoms is too low, by up to about half where that atom is much the lighter. The layer is held still too, so the stretch of a heavy atom's bond to one of its light atoms can be several times too low. The layer's copies are spectators, and whatever the equation names is added to them. Every structure has that same count, which stay whole on the slab but are arranged anew, and its energy is taken against the layer alone, as its own search arranged it, which needn't be the lowest way. What is added can squeeze the spectators into the rest of a small cell, which can cost more than on a wide face at this coverage. Only a metal atom that is added, bare or in a complex, may bond to spectators, and not if one of its ligands is their like. Any other bond to one counts as another species, and so as another step. Whether such a layer would form, or last at a process's temperature, isn't tested here. Each reactant and product is at its lowest found, in a cell of its own with the whole layer. But Al(C2H5)3* was sought by landing the free molecule, so a lower form may lie behind a barrier. A path may pass through such a form, and the values still count from the given one.", "the_layer_alone_in_rev-vdW-DF2": {"copies_by_their_bonds": {"I to 2 Al": 4, "I to 1 Al": 2, "I to 2 Al and 1 Ta": 1}}, "search": "The learned potential PET-MAD began 18 scans and 40 guesses with the bonds half made, tried tops in 64 further arrangements of the spectators, and refined the lowest. DFT tried 1 of its lowest paths, and a lower one may exist. Moves between sites, of the spectators too, are taken to be faster than the step.", "known_errors": ["Against 15 barriers of small molecules on Ru, Rh, Ir and NiAl, derived from measurements (three are those of functionals that match molecular beams, one of them RPBE), the mean absolute error was 0.41 eV (46% of the mean size) in rev-vdW-DF2, 0.50 (55%) in r²SCAN+rVV10, 0.35 (39%) in optB88-vdW and 0.16 (18%) in RPBE. On average rev-vdW-DF2 put the 7 from the gas 0.56 eV (77%) too low, the 5 splittings on the surface 0.29 eV (31%) too low and the 3 recombinations 0.28 eV (22%) too high. In rev-vdW-DF2, 29 differences between them of over 0.2 eV (0.87 on average) were 58% off, and 86% had the right sign. So rev-vdW-DF2 missed our pass mark (0.2 eV and 25%, with differences under 50% off and 85% right in sign). RPBE met it. Trends between faces are barely tested. No measured case had a halogen, a precursor or a large ligand, or was on Mo or a silicide.", "In all 26 whole reactions that were checked against tabulated enthalpies (of metal halides, carbonyls and RuO₄), all four methods put the way from the gaseous precursor to the film too far uphill, by a mean 1.6 to 1.9 eV a molecule (47% to 57% of the mean size). Their spread doesn't show this error, and how it's shared among the steps is unknown.", "That check is of clean faces. Among spectators only two values were checked, water's binding among O on Ru and CO's barrier to burning among O on Rh (with 0.44 of a layer, against the measured 0.5), and the mean absolute error was 0.18 eV (20% of the mean size) in rev-vdW-DF2, 0.33 (37%) in r²SCAN+rVV10, 0.18 (21%) in optB88-vdW and 0.27 (30%) in RPBE. These are too few for a pass.", "A lower arrangement may exist. A fragment that is no step's reactant has seldom had such a start.", "Of 161 random states and tops on covered faces, a search twice as long from another seed found one lower by over 0.1 eV for 29 (18%), by 1.12 eV at most, and only a higher one for 25. It found one for 1 of the 2 that had none.", "In 14 random cases with no spin in the narrower cells, VASP's r²SCAN+rVV10 gave the saddles' heights over their two ends within 0.008 eV of this program's on average (1.0% of their mean size), and 0.04 eV at worst."], "outcome": "The top is a saddle that was converged on DFT's forces, with a negative curvature along its mode. DFT relaxations from its two sides gave the structures before and after it. Those could stop at 0.05 eV/Å, so either may be a shelf and no true minimum.", "top_above_the_reactants_eV": {"covered": {"rev-vdW-DF2": 0.07, "r²SCAN+rVV10": 0.1, "optB88-vdW": 0.08}, "clean": {"rev-vdW-DF2": 0.07, "r²SCAN+rVV10": 0.13, "optB88-vdW": 0.05, "RPBE": -0.05}}, "top_above_the_free_molecule_eV": {"covered": {"rev-vdW-DF2": -0.57, "r²SCAN+rVV10": -0.61, "optB88-vdW": -0.75, "RPBE": 1.03, "range": "1.78 eV, 241% of their mean size (0.18 eV without RPBE)", "signs": "differ, but only by RPBE's"}, "clean": {"rev-vdW-DF2": -1.34, "r²SCAN+rVV10": -1.48, "optB88-vdW": -1.34, "RPBE": -0.1}}, "rise_of_the_top_from_the_clean_face_eV": {"rev-vdW-DF2": 0.77, "r²SCAN+rVV10": 0.87, "optB88-vdW": 0.59, "RPBE": 1.12, "range": "0.53 eV, 63% of their mean size (0.28 eV without RPBE)", "signs": "agree"}, "rates": {"about": "By transition-state theory, at kT/h over the highest in free energy of the top and the two sides, with no tunnelling, diffusion or count of equivalent paths. Where two fragments meet, a constant is per site, and is to be multiplied by both coverages. The adsorbate's atoms vibrate harmonically on a rigid slab, with imaginary modes and those under 50 cm⁻¹ raised to that, which understates the entropy of what is loosely bound. They leave out the layer's own vibrations and the entropy of its arrangements. The products apart have no energy here, so no rise to them is counted.", "°C": [200, 300, 400], "forward": {"rev-vdW-DF2_zero_point_change_to_the_top_eV": 0.02, "rev-vdW-DF2_prefactor_over_the_top_at_300_°C_per_s": "1.5e+11", "log10_rate_constant_per_s": {"rev-vdW-DF2": [10.3, 10.4, 10.5], "r²SCAN+rVV10": [10.0, 10.2, 10.3], "optB88-vdW": [10.1, 10.3, 10.4], "RPBE": [3.2, 4.6, 5.5], "range": [7.1, 5.8, 5.0], "range_without_RPBE": [0.3, 0.2, 0.2]}}, "from_the_gas": {"about": "Of an ideal gas that is trapped at every collision, and then either leaves or takes this step, on 15 sites a nm². It assumes a free way to where the path begins, which may be a ready hole in the layer, so the real chance may be orders of magnitude lower.", "collisions_per_site_and_s_at_10_Pa": [7600.0, 6900.0, 6300.0], "log10_chance_per_collision_if_the_way_in_is_free": {"rev-vdW-DF2": [-1.3, -2.1, -2.7], "r²SCAN+rVV10": [-1.0, -1.9, -2.5], "optB88-vdW": [-0.1, -0.7, -1.4], "RPBE": [-18.3, -16.2, -14.7], "range": [18.2, 15.5, 13.3], "range_without_RPBE": [1.2, 1.4, 1.3]}}}, "in_rev-vdW-DF2": {"apart": {"Al(C2H5)3*": "it lies clear of the slab; Al to a spectator's I"}, "along_the_path": {"before": {"eV_against_the_top_on_the_structures_mesh": -0.11, "parting_Al1–C2_Å": 2.48, "bonded": "C to 1 Al; Al to a spectator's I"}, "top": {"eV_against_the_top_on_the_structures_mesh": 0.0, "parting_Al1–C2_Å": 3.14, "bonded": "C to 1 Al; Al to a spectator's I"}, "after": {"eV_against_the_top_on_the_structures_mesh": -0.47, "parting_Al1–C2_Å": 4.27, "bonded": "C to 1 Al; Al to a spectator's I (×2)"}}, "at_the_top": {"bonds_to_the_slab_Å": {"C2–Al(s)": [2.04]}, "own_bonds_Å": {"C2–C5": 1.53, "Al1–C9": 1.97, "C9–C12": 1.53, "Al1–C16": 1.97, "C16–C19": 1.54}, "bader_charge_e": -0.01, "bader_charges_e": {"Al1": 2.1, "C2": -0.61, "C5": 0.02, "C9": -0.68, "C12": 0.04, "C16": -0.67, "C19": 0.03}, "work_function_eV": {"the_layer_alone": 5.07, "with_it": 4.61}, "wavenumbers_cm-1": "29 55 61 80 87 92 96 114 125 154 168 189 207 211 236 246 260 324 437 519 558 621 642 656 875 891 910 913 929 939 981 990 994 1095 1166 1173 1181 1209 1213 1346 1361 1367 1368 1389 1394 1431 1439 1443 1444 1452 1455 2752 2887 2899 2906 2926 2930 2949 2960 2963 2977 2981 2985 2997 3001 3002", "to_the_nearest_spectators_Å": ["Al1–I(l) 2.66", "H18–I(l) 3.04", "H3–I(l) 3.08"], "structure_Å": "Al1 0.00 0.00 4.07; C2 -1.19 -2.14 2.09; H3 -2.13 -1.62 2.32; H4 -0.36 -1.40 2.24; C5 -1.02 -3.38 2.96; H6 -1.02 -3.15 4.05; H7 -0.08 -3.92 2.74; H8 -1.85 -4.08 2.79; C9 1.00 -0.81 5.56; H10 0.35 -0.63 6.44; H11 1.01 -1.91 5.43; C12 2.42 -0.29 5.84; H13 2.42 0.79 6.04; H14 2.87 -0.79 6.70; H15 3.09 -0.45 4.98; C16 -1.92 0.42 4.18; H17 -1.96 1.45 4.60; H18 -2.38 0.50 3.18; C19 -2.75 -0.53 5.06; H20 -2.34 -0.60 6.08; H21 -3.79 -0.19 5.15; H22 -2.77 -1.55 4.65; Al(s) -1.04 -2.44 0.09; I(l) 1.31 1.98 2.88; I(l) -2.31 3.10 1.61; I(l) -4.82 -3.11 2.29"}}, "notes": ["Al(C2H5)3* is bound differently on the clean face (Al to 2 Al and 1 Ta; C to 1 Al (×2)), so the two faces' values are of unlike states.", "On the clean face, the Al–C distance is already 2.75 Å in the minimum before the saddle, which is past what counts as a bond. ", "The two faces' tops are bound in unlike ways, so their difference includes a change of path.", "Where a top lies below the reactants or the products, the barrier is only the rise to the higher of those.", "In RPBE the reactant lies above the free molecule at this structure, so barriers and rates from that state mean little there."], "doubts": ["The barrier to getting through the layer from the gas has no estimate here, and may be what limits this step.", "Some of these results are doubtful; see the notes after them."], "notes_on_the_results": {"doubts": ["In rev-vdW-DF2 1 of 5 starts of Al(C2H5)3* didn't stay as they were. The lowest of those became Al(C2H5)* + 2 C2H5*, 0.45 eV above the given state, which may be short-lived.", "In rev-vdW-DF2 1 of 5 starts of Al(C2H5)3* on the clean face didn't stay as they were. The lowest of those became Al(C2H5)2* + C2H5*, 0.01 eV above the given state, which may be short-lived.", "On PET-MAD 37 of 112 starts of Al(C2H5)3* on the clean face broke up, so it may split as it lands. Its state is only the lowest that stayed whole.", "On a rigid slab the saddle has no imaginary mode, so its lowest one is left out of the rates."]}, "run_times": ["a search for a fragment's layers with the learned potential PET-MAD (102 atoms): 1,970 s on 16 vCPUs (AMD EPYC).", "anneals by molecular dynamics, and relaxations with a learned potential, and not DFT (91 atoms): 114 s on one shared H100.", "relaxations with a learned potential, and not DFT (91 atoms): 2 s on one shared H100.", "rev-vdW-DF2 relaxation of a slab in our DFT code, 5 runs (91 atoms): 74 to 202 s each on 16 vCPUs (AMD EPYC, Intel Xeon).", "rev-vdW-DF2 single point on a slab in our DFT code, with a search for lower electronic states, 4 runs (91 to 113 atoms): 26 to 633 s each on 16 vCPUs (AMD EPYC, Intel Xeon).", "a search for a fragment's poses with the learned potential PET-MAD (106 atoms): 1,658 s on 16 vCPUs (AMD EPYC).", "a search for a step's saddles with the learned potential PET-MAD, 2 runs (106 to 113 atoms): 912 to 2,779 s each on 16 vCPUs (AMD EPYC, Intel Xeon).", "a search for a fragment's poses among spectators with the learned potential PET-MAD (113 atoms): 1,532 s on 16 vCPUs (Intel Xeon).", "rev-vdW-DF2 search for a saddle and its ends in our DFT code, with the learned potential PET-MAD choosing the steps (113 atoms): 1,141 s on 16 vCPUs (Intel Xeon).", "r²SCAN+rVV10 single point on a slab in our DFT code, with a search for lower electronic states, 2 runs (91 to 113 atoms): 228 to 421 s each on 16 vCPUs (Intel Xeon).", "optB88-vdW single point on a slab in our DFT code, with a search for lower electronic states, 2 runs (91 to 113 atoms): 59 to 101 s each on 16 vCPUs (AMD EPYC, Intel Xeon).", "RPBE single point on a slab in our DFT code, with a search for lower electronic states, 2 runs (91 to 113 atoms): 101 to 111 s each on 16 vCPUs (Intel Xeon).", "rev-vdW-DF2 force constants of an adsorbate by finite differences in our DFT code, 4 runs (113 atoms): 719 to 1,602 s each on 16 vCPUs (AMD EPYC, Intel Xeon)."]}